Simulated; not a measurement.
{"series": "Core levels after adsorption of BMe3 on Si(100)", "what_changes": "how the surface is ended", "about": "These values are gathered from the members' own records, and the series may have further members that aren't given here. A pair of members is compared in the methods that have both. The methods disagree on it if two put it in opposite orders, each by more than any stated margin, and it's otherwise too close to tell if one is within that margin. Signs are counted likewise. A percentage is null where the mean size is within the margin. Agreement between methods doesn't show that they're right.", "quantities": [{"quantity": "B 1s binding energy from the clean face's vacuum level, in eV", "methods_and_checks": ["Plane-wave PAW DFT in VASP 6.6.1, as the difference of total energies with and without a core hole, corrected on a surface for the hole's periodic images. Each functional takes the same structure, which r²SCAN+rVV10 in our DFT code relaxed, mostly from a learned potential's proposal. Each element's binding energies are tied to one measured line, so the functionals' agreement on their size shows little, and it's their changes between members that test them. The runs have a frozen core, and on our test molecules r²SCAN's 2p shifts of Al, Si, P and S were on average 6 to 7% larger than all-electron PySCF's, by up to 0.6 eV, and some metals' were off by as large a share or more. A small shift whose initial- and final-state parts nearly cancel can be off by a larger one. A member with unlike atoms of an element gives the sort that its note names. Unless the quantity names an element, that atom can be of another element from one member to the next, as the one that binds comes first. Outside metals each face has its own zero, its vacuum level, so a change of binding energy between faces includes that of their potentials, and spectra wouldn't show it as it stands. Members can differ in their site and coverage, and their own records have the known errors."], "members": [{"member": "bare Si(100), with buckled dimers (p(2×2))", "note": "1s of B in BMe3, bonded to 3 C, and to Si of the surface; its sort is unchecked against measurements", "r²SCAN": 192.05, "HSE06": 191.86, "PBEsol": 192.37}, {"member": "Si(100)-(2×1), with one OH and one H on each dimer, and every OH on the same side of the row", "note": "1s of B in BMe3, bonded to 3 C, and to O of the surface; its sort is unchecked against measurements", "r²SCAN": 193.5, "HSE06": 193.38, "PBEsol": 193.69}], "agreement": {"margin": 0.1, "all methods": {"on_each_member's_sign": {"agree": 2, "disagree": 0}, "on_each_pair's_order": {"agree": 1, "disagree": 0}}, "HSE06 against r²SCAN": {"on_each_member's_sign": {"agree": 2, "disagree": 0}, "on_each_pair's_order": {"agree": 1, "disagree": 0}, "mean_difference": -0.155, "mean_absolute_difference_as_percent_of_the_mean_size": 0.1, "mean_absolute_difference_in_changes_between_members_as_percent_of_their_mean_size": 4.8}, "PBEsol against r²SCAN": {"on_each_member's_sign": {"agree": 2, "disagree": 0}, "on_each_pair's_order": {"agree": 1, "disagree": 0}, "mean_difference": 0.255, "mean_absolute_difference_as_percent_of_the_mean_size": 0.1, "mean_absolute_difference_in_changes_between_members_as_percent_of_their_mean_size": 9.0}}}, {"quantity": "shift from free BMe3's B bonded to 3 C, in eV", "methods_and_checks": ["Plane-wave PAW DFT in VASP 6.6.1, as the difference of total energies with and without a core hole, corrected on a surface for the hole's periodic images. Each functional takes the same structure, which r²SCAN+rVV10 in our DFT code relaxed, mostly from a learned potential's proposal. Each element's binding energies are tied to one measured line, so the functionals' agreement on their size shows little, and it's their changes between members that test them. The runs have a frozen core, and on our test molecules r²SCAN's 2p shifts of Al, Si, P and S were on average 6 to 7% larger than all-electron PySCF's, by up to 0.6 eV, and some metals' were off by as large a share or more. A small shift whose initial- and final-state parts nearly cancel can be off by a larger one. A member with unlike atoms of an element gives the sort that its note names. Unless the quantity names an element, that atom can be of another element from one member to the next, as the one that binds comes first. Outside metals each face has its own zero, its vacuum level, so a change of binding energy between faces includes that of their potentials, and spectra wouldn't show it as it stands. Members can differ in their site and coverage, and their own records have the known errors."], "members": [{"member": "bare Si(100), with buckled dimers (p(2×2))", "note": "1s of B in BMe3, bonded to 3 C, and to Si of the surface; counted from free BMe3's B bonded to 3 C; its sort is unchecked against measurements", "r²SCAN": -3.86, "HSE06": -3.98, "PBEsol": -3.79}, {"member": "Si(100)-(2×1), with one OH and one H on each dimer, and every OH on the same side of the row", "note": "1s of B in BMe3, bonded to 3 C, and to O of the surface; counted from free BMe3's B bonded to 3 C; its sort is unchecked against measurements", "r²SCAN": -2.42, "HSE06": -2.46, "PBEsol": -2.47}], "agreement": {"margin": 0.1, "all methods": {"on_each_member's_sign": {"agree": 2, "disagree": 0}, "on_each_pair's_order": {"agree": 1, "disagree": 0}}, "HSE06 against r²SCAN": {"on_each_member's_sign": {"agree": 2, "disagree": 0}, "on_each_pair's_order": {"agree": 1, "disagree": 0}, "mean_difference": -0.08, "mean_absolute_difference_as_percent_of_the_mean_size": 2.5, "mean_absolute_difference_in_changes_between_members_as_percent_of_their_mean_size": 5.6}, "PBEsol against r²SCAN": {"on_each_member's_sign": {"agree": 2, "disagree": 0}, "on_each_pair's_order": {"agree": 1, "disagree": 0}, "mean_difference": 0.01, "mean_absolute_difference_as_percent_of_the_mean_size": 1.9, "mean_absolute_difference_in_changes_between_members_as_percent_of_their_mean_size": 8.3}}}, {"quantity": "C 1s binding energy from the clean face's vacuum level, in eV", "methods_and_checks": ["Plane-wave PAW DFT in VASP 6.6.1, as the difference of total energies with and without a core hole, corrected on a surface for the hole's periodic images. Each functional takes the same structure, which r²SCAN+rVV10 in our DFT code relaxed, mostly from a learned potential's proposal. Each element's binding energies are tied to one measured line, so the functionals' agreement on their size shows little, and it's their changes between members that test them. The runs have a frozen core, and on our test molecules r²SCAN's 2p shifts of Al, Si, P and S were on average 6 to 7% larger than all-electron PySCF's, by up to 0.6 eV, and some metals' were off by as large a share or more. A small shift whose initial- and final-state parts nearly cancel can be off by a larger one. A member with unlike atoms of an element gives the sort that its note names. Unless the quantity names an element, that atom can be of another element from one member to the next, as the one that binds comes first. Outside metals each face has its own zero, its vacuum level, so a change of binding energy between faces includes that of their potentials, and spectra wouldn't show it as it stands. Members can differ in their site and coverage, and their own records have the known errors."], "members": [{"member": "bare Si(100), with buckled dimers (p(2×2))", "note": "1s of C in BMe3, bonded to 3 H and B; its sort is unchecked against measurements", "r²SCAN": 287.63, "HSE06": 287.59, "PBEsol": 287.68}, {"member": "Si(100)-(2×1), with one OH and one H on each dimer, and every OH on the same side of the row", "note": "1s of C in BMe3, bonded to 3 H and B; its sort is unchecked against measurements", "r²SCAN": 287.55, "HSE06": 287.58, "PBEsol": 287.57}], "agreement": {"margin": 0.1, "all methods": {"on_each_member's_sign": {"agree": 2, "disagree": 0}, "on_each_pair's_order": {"agree": 0, "disagree": 0, "too_close_to_tell": 1}}, "HSE06 against r²SCAN": {"on_each_member's_sign": {"agree": 2, "disagree": 0}, "on_each_pair's_order": {"agree": 0, "disagree": 0, "too_close_to_tell": 1}, "mean_difference": -0.005, "mean_absolute_difference_as_percent_of_the_mean_size": 0.0, "mean_absolute_difference_in_changes_between_members_as_percent_of_their_mean_size": null}, "PBEsol against r²SCAN": {"on_each_member's_sign": {"agree": 2, "disagree": 0}, "on_each_pair's_order": {"agree": 0, "disagree": 0, "too_close_to_tell": 1}, "mean_difference": 0.035, "mean_absolute_difference_as_percent_of_the_mean_size": 0.0, "mean_absolute_difference_in_changes_between_members_as_percent_of_their_mean_size": null}}}, {"quantity": "shift from free BMe3's C bonded to 3 H and B, in eV", "methods_and_checks": ["Plane-wave PAW DFT in VASP 6.6.1, as the difference of total energies with and without a core hole, corrected on a surface for the hole's periodic images. Each functional takes the same structure, which r²SCAN+rVV10 in our DFT code relaxed, mostly from a learned potential's proposal. Each element's binding energies are tied to one measured line, so the functionals' agreement on their size shows little, and it's their changes between members that test them. The runs have a frozen core, and on our test molecules r²SCAN's 2p shifts of Al, Si, P and S were on average 6 to 7% larger than all-electron PySCF's, by up to 0.6 eV, and some metals' were off by as large a share or more. A small shift whose initial- and final-state parts nearly cancel can be off by a larger one. A member with unlike atoms of an element gives the sort that its note names. Unless the quantity names an element, that atom can be of another element from one member to the next, as the one that binds comes first. Outside metals each face has its own zero, its vacuum level, so a change of binding energy between faces includes that of their potentials, and spectra wouldn't show it as it stands. Members can differ in their site and coverage, and their own records have the known errors."], "members": [{"member": "bare Si(100), with buckled dimers (p(2×2))", "note": "1s of C in BMe3, bonded to 3 H and B; counted from free BMe3's C bonded to 3 H and B; its sort is unchecked against measurements", "r²SCAN": -2.26, "HSE06": -2.32, "PBEsol": -2.27}, {"member": "Si(100)-(2×1), with one OH and one H on each dimer, and every OH on the same side of the row", "note": "1s of C in BMe3, bonded to 3 H and B; counted from free BMe3's C bonded to 3 H and B; its sort is unchecked against measurements", "r²SCAN": -2.34, "HSE06": -2.33, "PBEsol": -2.38}], "agreement": {"margin": 0.1, "all methods": {"on_each_member's_sign": {"agree": 2, "disagree": 0}, "on_each_pair's_order": {"agree": 0, "disagree": 0, "too_close_to_tell": 1}}, "HSE06 against r²SCAN": {"on_each_member's_sign": {"agree": 2, "disagree": 0}, "on_each_pair's_order": {"agree": 0, "disagree": 0, "too_close_to_tell": 1}, "mean_difference": -0.025, "mean_absolute_difference_as_percent_of_the_mean_size": 1.5, "mean_absolute_difference_in_changes_between_members_as_percent_of_their_mean_size": null}, "PBEsol against r²SCAN": {"on_each_member's_sign": {"agree": 2, "disagree": 0}, "on_each_pair's_order": {"agree": 0, "disagree": 0, "too_close_to_tell": 1}, "mean_difference": -0.025, "mean_absolute_difference_as_percent_of_the_mean_size": 1.1, "mean_absolute_difference_in_changes_between_members_as_percent_of_their_mean_size": null}}}]}